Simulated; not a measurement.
{"property": "hyperfine couplings of a paramagnetic defect, as ESR and ENDOR would see them", "host": "wurtzite GaN", "formula": "GaN", "defect": "Mn on a site of Ga next to a vacancy of N", "symbol": "Mn_Ga–v_N", "charge": 1, "spin_S": "2", "method": "Every coupling is calculated by DFT, and not measured, in the plane-wave PAW program VASP 6.6.1 (a patched build), with the tensors as in Szász, Hornos, Marsman and Gali (Phys. Rev. B 88, 075202). Each is under its method's name: the screened hybrid HSE06; DD-PBE0, an unscreened hybrid with a share of 1/ε∞ = 0.184 of exact exchange (with ε∞ from r²SCAN in our DFT code); the meta-GGA r²SCAN; or the GGA PBEsol. With less exact exchange a trapped carrier tends to spread further. The cell has 156 sites, on r²SCAN's lattice from our DFT code, with the Γ point alone, a cutoff of 405 eV and the PAW files Ga_d_GW, Mn_pv and N. The starting structure and the spin came from an earlier search over sites, shapes and spins, in r²SCAN and HSE06 in our DFT code. HSE06 relaxed it at that spin, aiming at forces under 0.05 eV/Å. Each method was then made self-consistent at that one structure and spin, from HSE06's orbitals. To show the one k-point's error, which is probably smaller in the hybrids, PBEsol was also run on a 2×2×2 Monkhorst–Pack mesh. The contact term includes VASP's perturbative term for the core's polarisation at Mn and N, which VASP finds with a GGA's potential in every method. It leaves out the frozen core's polarisation at Ga. No zero-field splitting is given, since this method can't give one for spins on heavier atoms or on separate anions. The calculation is scalar-relativistic, with no spin–orbit coupling, and so has no g shift and no orbital term. It has no vibrations either. Nuclear spins, moments and abundances are from EasySpin's table, after Stone (IAEA INDC(NDS)-0658 and 0650).", "lab_check": "For transition-metal guests' own nuclei, the method missed its check against 28 measured couplings: HSE06's median error in a coupling's size was 39%, with 8 within 30%. DD-PBE0's was 39%, r²SCAN's 51% and PBEsol's 48%. Even the 16 d³ and d⁵ ions of V to Fe, which have little orbital moment, were all too small in size in HSE06, by 30 to 57%. The 5 d⁷ and d⁸ ions of Co, Ni and Cu, whose orbital term is left out, were all too large, by 15 to 216%. For nuclei other than transition-metal guests' own, the method passed its check against 73 measured couplings of 45 centres: HSE06's median error in a coupling's size was 7%, with 65 within 30%. DD-PBE0's was 7%, r²SCAN's 10% and PBEsol's 19%. HSE06's median error in 16 measured quadrupole couplings' sizes was 8%, and 58 of 71 centres had the point group of their source's model. Signs weren't checked, and many of the measured values were read from abstracts or from others' tables. Another 8 measured centres have no finished calculation.", "known_error": "In tests in HSE06 on a few centres, the largest coupling of the atom with the most spin changed by up to 7% in a cell twice as large (5 centres, in SiC, AlN, Si₃N₄ and HfO₂), by up to 3% with a higher cutoff and finer grids (9 centres), and by under 1% when relaxed further (10). In the first two of those tests, weaker couplings changed by up to 11% and 6%. All of those were at the Γ point. For five more centres in smaller cells of InGaZnO₄, In₂O₃ and ZnO, three of them at a mean-value point, the higher cutoff and finer grids changed none by over 4%. In narrower gaps the spin reaches further, and the errors are larger: for Se⁺ in Si, in PBEsol, 512 sites on a mesh changed the nearest Si's coupling by about 20%, and a weaker one by over a factor of two. Each PAW file was tested on a few small radicals or free ions, against all-electron X2C in PySCF in the same functional, with the coupling's operator by our own code. Each isotope below has VASP's error in a for the worst test with s-like spin, and for the worst with pure p or d spin, whose a comes from polarisation alone, where there was such a test. Those errors are percentages of the all-electron HSE06 value, and a positive one lies on the side away from zero. With p or d spin, much of r²SCAN's and PBEsol's difference from HSE06 in a is this error in the core's treatment, so b and the atoms' spins compare the functionals more fairly. The field gradients weren't tested in that way. Quadrupole couplings of B, Zn, Ga, Ge and In may be somewhat off. Searching 61 defects again, with three times the random moves, found a lower state at 7 of their 183 stable charges (4%).", "definitions": "Couplings are for H = S·A·I, with the state's whole spin S, and include the sign of the isotope's magnetic moment. The isotropic part a is the contact term. The axial part b is half of the dipolar principal value of largest size, so an axial tensor has a + 2b along its axis and a − b across it. At g = 2, 28.0 MHz splits a line by 1 mT. Vzz is the electric field gradient's principal value of largest size, and η is |Vxx − Vyy|/|Vzz|. In the methods other than HSE06, b and Vzz are from the principal values whose axes lie nearest to HSE06's. An atom's spin is the net spin, in electrons, of all the space that is nearer to it than to any other atom, so a vacancy's is shared among its neighbours. The parts by angular momentum are those within its PAW sphere, which misses much of a diffuse orbital and can take in some of a neighbour's. Places are in Å from the defect's middle. They and the axes are in the Cartesian frame of the primitive cell below. A small v is a vacancy.", "notes": ["Another state, with S = 3, was relaxed too, and in HSE06 lies 0.22 eV above this one.", "Spin lies in the d shell of Mn. Except in high-spin d⁵ and octahedral d³, the missing orbital term can change its couplings by up to a factor of three, or even their sign."], "structure_in_HSE06": {"in_words": "One Mn lies on a 4-fold site of Ga, with 3 N at 1.92 to 1.93 Å. A 4-fold site of N is empty, 2.02 Å from the Mn.", "atoms_as_element_x_y_z_spin": ["Mn 0.00 -0.97 0.30 3.88", "N 1.65 -1.79 -0.26 0.01", "N -1.65 -1.79 -0.26 0.01", "N 0.00 -0.90 2.22 -0.09", "Ga 1.58 1.89 0.31 0.02", "Ga -1.58 1.89 0.32 0.02", "Ga 0.00 1.00 -2.23 0.01"]}, "spin_on_all_atoms_by_element": {"HSE06": {"Ga": 0.14, "Mn": 3.88, "N": -0.02}, "DD-PBE0": {"Ga": 0.15, "Mn": 3.81, "N": 0.04}, "r²SCAN": {"Ga": 0.18, "Mn": 3.75, "N": 0.08}, "PBEsol": {"Ga": 0.22, "Mn": 3.54, "N": 0.24}, "PBEsol on the mesh": {"Ga": 0.22, "Mn": 3.53, "N": 0.25}}, "isotopes": {"⁵⁵Mn": {"I": "5/2", "γ/2π_MHz/T": 10.529, "Q_barn": 0.33, "natural_abundance_percent": 100.0, "tests_on_radicals": {"with pure d spin": {"all_electron_a_in_HSE06_MHz": -291, "VASP's_error_percent": {"HSE06": -9, "r²SCAN": 13, "PBEsol": 0}}}}, "⁶⁹Ga": {"I": "3/2", "γ/2π_MHz/T": 10.248, "Q_barn": 0.171, "natural_abundance_percent": 60.108, "tests_on_radicals": {"with s-like spin": {"all_electron_a_in_HSE06_MHz": 1783, "VASP's_error_percent": {"HSE06": -1, "r²SCAN": -3, "PBEsol": 0}}, "with pure p spin": {"all_electron_a_in_HSE06_MHz": -310, "VASP's_error_percent": {"HSE06": 22, "r²SCAN": 31, "PBEsol": 5}}, "VASP's_error_in_b_in_HSE06_percent": -2}}, "¹⁴N": {"I": "1", "γ/2π_MHz/T": 3.078, "Q_barn": 0.02044, "natural_abundance_percent": 99.632, "tests_on_radicals": {"with s-like spin": {"all_electron_a_in_HSE06_MHz": 127, "VASP's_error_percent": {"HSE06": 2, "r²SCAN": 13, "PBEsol": 5}}, "with pure p spin": {"all_electron_a_in_HSE06_MHz": 26.2, "VASP's_error_percent": {"HSE06": 6, "r²SCAN": 67, "PBEsol": 22}}, "VASP's_error_in_b_in_HSE06_percent": 3}}}, "about_the_shells": "No symmetry was imposed on the runs. The approximate point group has those of the crystal's operations that keep the nearby atoms within 0.07 Å (0.2 Å in a flexible network, if its bonds match), and the main spins and their couplings within 15%, in HSE06 or on a mesh if one was run. Spins and tensors are averaged over it, since the supercell and its k-point often have less symmetry than the defect. Where they split like nuclei by more than that, the group found is too low. A shell is the nuclei of one element that lie about as far from the defect's middle and whose principal values match within about 5% of the largest, by symmetry or by chance. Its values are their mean, and its place, neighbours and axis are those of one of them. Only the defect's own atoms, those with the most spin and the most strongly coupled are given, and none that lies nearly as close to the defect's image in the next cell. The values are for one frozen structure, whose spin can be gathered on fewer atoms than ESR finds. A real centre that hops or tunnels between like distortions shows their average, and one on another of the host's sites may differ.", "approximate_point_group": "Cs", "shells": [{"nucleus": "⁵⁵Mn", "count": 1, "role": "the defect's own and the one with the most spin in HSE06", "place_Å": "0.00 -0.97 0.30", "neighbours": "3 N at 1.92 to 1.93 Å", "spin_on_each_atom": {"HSE06": 3.88, "DD-PBE0": 3.805, "r²SCAN": 3.745, "PBEsol": 3.542, "PBEsol on the mesh": 3.53}, "spin_in_its_sphere_in_HSE06": {"s": 0.041, "p": 0.042, "d": 3.669}, "isotropic_a_MHz": {"HSE06": -33.4, "DD-PBE0": -30.7, "r²SCAN": 2.45, "PBEsol": -18.0, "PBEsol on the mesh": -17.3}, "core's_part_of_a_in_HSE06_MHz": -237, "axial_b_MHz": {"HSE06": 18.6, "DD-PBE0": 18.7, "r²SCAN": 16.8, "PBEsol": 17.8, "PBEsol on the mesh": 17.8}, "principal_values_in_HSE06_MHz": [-69.1, -34.8, 3.82], "quadrupole_coupling_eQVzz/h_MHz": {"HSE06": -68.7, "DD-PBE0": -67.3, "r²SCAN": -67.9, "PBEsol": -62.7, "PBEsol on the mesh": -62.6}, "η_in_HSE06": 0.91}, {"nucleus": "⁶⁹Ga", "count": 1, "place_Å": "0.00 0.96 2.91", "from_the_nearest_atom_with_the_most_spin_Å": 3.25, "neighbours": "4 N at 1.94 to 1.98 Å", "spin_on_each_atom": {"HSE06": 0.007, "DD-PBE0": 0.008, "r²SCAN": 0.01, "PBEsol": 0.012, "PBEsol on the mesh": 0.012}, "spin_in_its_sphere_in_HSE06": {"s": 0.004, "p": 0.005}, "isotropic_a_MHz": {"HSE06": 19.7, "DD-PBE0": 20.2, "r²SCAN": 23.1, "PBEsol": 22.8, "PBEsol on the mesh": 25.4}, "axial_b_MHz": {"HSE06": 0.87, "DD-PBE0": 0.94, "r²SCAN": 1.01, "PBEsol": 1.22, "PBEsol on the mesh": 1.2}, "principal_values_in_HSE06_MHz": [21.4, 18.9, 18.8], "axis_of_b_in_HSE06": "0.00 0.79 0.62", "quadrupole_coupling_eQVzz/h_MHz": {"HSE06": 10.5, "DD-PBE0": 10.4, "r²SCAN": 10.2, "PBEsol": 10.4, "PBEsol on the mesh": 10.3}, "η_in_HSE06": 0.22}, {"nucleus": "⁶⁹Ga", "count": 2, "place_Å": "1.61 -1.81 2.92", "from_the_nearest_atom_with_the_most_spin_Å": 3.19, "neighbours": "4 N at 1.94 to 1.98 Å", "spin_on_each_atom": {"HSE06": 0.009, "DD-PBE0": 0.01, "r²SCAN": 0.011, "PBEsol": 0.012, "PBEsol on the mesh": 0.012}, "spin_in_its_sphere_in_HSE06": {"s": 0.004, "p": 0.007}, "isotropic_a_MHz": {"HSE06": 16.9, "DD-PBE0": 17.1, "r²SCAN": 20.0, "PBEsol": 19.8, "PBEsol on the mesh": 19.4}, "axial_b_MHz": {"HSE06": 1.19, "DD-PBE0": 1.25, "r²SCAN": 1.3, "PBEsol": 1.48, "PBEsol on the mesh": 1.48}, "principal_values_in_HSE06_MHz": [19.3, 15.9, 15.5], "axis_of_b_in_HSE06": "0.78 -0.43 0.46", "quadrupole_coupling_eQVzz/h_MHz": {"HSE06": 9.51, "DD-PBE0": 9.45, "r²SCAN": 9.1, "PBEsol": 9.28, "PBEsol on the mesh": 9.15}, "η_in_HSE06": 0.63}, {"nucleus": "⁶⁹Ga", "count": 2, "place_Å": "-3.23 -0.87 0.36", "from_the_nearest_atom_with_the_most_spin_Å": 3.23, "neighbours": "4 N at 1.93 to 1.95 Å", "spin_on_each_atom": {"HSE06": 0.013, "DD-PBE0": 0.014, "r²SCAN": 0.015, "PBEsol": 0.017, "PBEsol on the mesh": 0.017}, "spin_in_its_sphere_in_HSE06": {"s": 0.004, "p": 0.007, "d": 0.003}, "isotropic_a_MHz": {"HSE06": 16.1, "DD-PBE0": 16.7, "r²SCAN": 18.5, "PBEsol": 19.4, "PBEsol on the mesh": 20.9}, "axial_b_MHz": {"HSE06": 1.27, "DD-PBE0": 1.32, "r²SCAN": 1.38, "PBEsol": 1.52, "PBEsol on the mesh": 1.51}, "principal_values_in_HSE06_MHz": [18.6, 15.2, 14.4], "axis_of_b_in_HSE06": "0.82 -0.46 -0.34", "quadrupole_coupling_eQVzz/h_MHz": {"HSE06": -4.04, "DD-PBE0": -4.07, "r²SCAN": -3.98, "PBEsol": -4.16, "PBEsol on the mesh": -4.06}, "η_in_HSE06": 0.52}, {"nucleus": "⁶⁹Ga", "count": 2, "place_Å": "1.61 -3.65 0.35", "from_the_nearest_atom_with_the_most_spin_Å": 3.13, "neighbours": "4 N at 1.94 to 1.96 Å", "spin_on_each_atom": {"HSE06": 0.01, "DD-PBE0": 0.01, "r²SCAN": 0.011, "PBEsol": 0.014, "PBEsol on the mesh": 0.014}, "spin_in_its_sphere_in_HSE06": {"s": 0.003, "p": 0.005, "d": 0.002}, "isotropic_a_MHz": {"HSE06": 16.0, "DD-PBE0": 16.7, "r²SCAN": 19.1, "PBEsol": 20.7, "PBEsol on the mesh": 17.7}, "axial_b_MHz": {"HSE06": 1.1, "DD-PBE0": 1.15, "r²SCAN": 1.16, "PBEsol": 1.35, "PBEsol on the mesh": 1.37}, "principal_values_in_HSE06_MHz": [18.1, 15.2, 14.5], "axis_of_b_in_HSE06": "-0.16 0.97 -0.19", "quadrupole_coupling_eQVzz/h_MHz": {"HSE06": 6.84, "DD-PBE0": 6.96, "r²SCAN": 6.86, "PBEsol": 7.33, "PBEsol on the mesh": 7.05}, "η_in_HSE06": 0.59}, {"nucleus": "⁶⁹Ga", "count": 2, "place_Å": "1.58 1.89 0.31", "from_the_nearest_atom_with_the_most_spin_Å": 3.26, "neighbours": "3 N at 1.93 to 1.95 Å", "spin_on_each_atom": {"HSE06": 0.021, "DD-PBE0": 0.024, "r²SCAN": 0.029, "PBEsol": 0.035, "PBEsol on the mesh": 0.038}, "spin_in_its_sphere_in_HSE06": {"s": 0.003, "p": 0.006, "d": 0.001}, "isotropic_a_MHz": {"HSE06": 14.0, "DD-PBE0": 15.3, "r²SCAN": 22.0, "PBEsol": 22.2, "PBEsol on the mesh": 21.9}, "axial_b_MHz": {"HSE06": 1.27, "DD-PBE0": 1.39, "r²SCAN": 1.64, "PBEsol": 1.85, "PBEsol on the mesh": 2.11}, "principal_values_in_HSE06_MHz": [16.5, 13.0, 12.5], "axis_of_b_in_HSE06": "0.80 0.53 0.27", "quadrupole_coupling_eQVzz/h_MHz": {"HSE06": 41.7, "DD-PBE0": 41.7, "r²SCAN": 40.0, "PBEsol": 41.2, "PBEsol on the mesh": 39.4}, "η_in_HSE06": 0.15}, {"nucleus": "⁶⁹Ga", "count": 2, "place_Å": "-1.61 -1.79 -2.24", "from_the_nearest_atom_with_the_most_spin_Å": 3.12, "neighbours": "4 N at 1.93 to 1.98 Å", "spin_on_each_atom": {"HSE06": 0.002, "DD-PBE0": 0.002, "r²SCAN": 0.003, "PBEsol": 0.004, "PBEsol on the mesh": 0.004}, "spin_in_its_sphere_in_HSE06": {"s": 0.002}, "isotropic_a_MHz": {"HSE06": 8.96, "DD-PBE0": 9.03, "r²SCAN": 10.5, "PBEsol": 9.96, "PBEsol on the mesh": 10.3}, "axial_b_MHz": {"HSE06": 0.62, "DD-PBE0": 0.63, "r²SCAN": 0.62, "PBEsol": 0.7, "PBEsol on the mesh": 0.71}, "principal_values_in_HSE06_MHz": [10.2, 8.44, 8.24], "axis_of_b_in_HSE06": "0.58 0.31 0.75", "quadrupole_coupling_eQVzz/h_MHz": {"HSE06": 12.3, "DD-PBE0": 12.4, "r²SCAN": 12.3, "PBEsol": 12.5, "PBEsol on the mesh": 12.4}, "η_in_HSE06": 0.43}, {"nucleus": "¹⁴N", "count": 1, "place_Å": "0.00 -0.90 2.22", "from_the_nearest_atom_with_the_most_spin_Å": 1.93, "neighbours": "1 Mn at 1.93 Å and 3 Ga at 1.98 Å", "spin_on_each_atom": {"HSE06": -0.087, "DD-PBE0": -0.064, "r²SCAN": -0.049, "PBEsol": 0.003, "PBEsol on the mesh": 0.002}, "spin_in_its_sphere_in_HSE06": {"s": -0.007, "p": -0.082}, "isotropic_a_MHz": {"HSE06": -3.36, "DD-PBE0": -2.84, "r²SCAN": -1.98, "PBEsol": -1.74, "PBEsol on the mesh": -1.92}, "core's_part_of_a_in_HSE06_MHz": 1.41, "axial_b_MHz": {"HSE06": -1.8, "DD-PBE0": -1.61, "r²SCAN": -1.5, "PBEsol": -1.12, "PBEsol on the mesh": -1.12}, "principal_values_in_HSE06_MHz": [-6.96, -1.62, -1.5], "axis_of_b_in_HSE06": "0.00 0.10 1.00", "quadrupole_coupling_eQVzz/h_MHz": {"HSE06": 1.17, "DD-PBE0": 1.09, "r²SCAN": 1.02, "PBEsol": 0.82, "PBEsol on the mesh": 0.8}, "η_in_HSE06": 0.12}], "agreement_between_methods": {"about": "Each is against HSE06. The overlap is 1 − Σ|s − s′|/Σ(|s| + |s′|) over all atoms, and is 1 where their spins are the same. The counts and the mean are over the shells above that have a principal value of 5 MHz or more in HSE06, and the mean is of the changes' sizes, in the principal value whose axis lies nearest to that of HSE06's largest.", "DD-PBE0": {"overlap_of_the_atoms'_spins": 0.98, "shells_with_the_same_sign_of_a": "8 of 8", "same_strongest_shell": true, "mean_change_in_the_largest_principal_value_percent": 5}, "r²SCAN": {"overlap_of_the_atoms'_spins": 0.97, "shells_with_the_same_sign_of_a": "7 of 8", "same_strongest_shell": true, "mean_change_in_the_largest_principal_value_percent": 28}, "PBEsol": {"overlap_of_the_atoms'_spins": 0.92, "shells_with_the_same_sign_of_a": "8 of 8", "same_strongest_shell": true, "mean_change_in_the_largest_principal_value_percent": 28}}, "host_crystal": {"space_group": "P6_3mc", "primitive_cell_Å": ["3.1839 0.0000 0.0000", "-1.5920 2.7574 0.0000", "0.0000 0.0000 5.1846"], "supercell_matrix": [[3, -1, 1], [-2, -3, 2], [1, -2, -2]], "nearest_image_Å": 12.6}, "run_times": ["a rough start in PBEsol or PBEsol+U, an HSE06 relaxation, and the couplings in HSE06 and then in the three other methods, and in PBEsol on a mesh, in VASP (155 atoms): 8,583 s on 32 vCPUs (AMD EPYC).", "a rough start in PBEsol or PBEsol+U and an HSE06 relaxation of the other state, in VASP (155 atoms): 3,098 s on 32 vCPUs (AMD EPYC)."]}